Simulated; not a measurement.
{"formula": "Ag2P3", "space_group": "C2/m", "property": "point defect", "of": {"defect": "Si on P's site", "site": ["P", "4i", 0.32, 0, 0.0256]}, "method": {"name": "DD-RSH-CAM supercell at one k-point, with the atoms held where r²SCAN left them after a search in PBEsol, and corrected for its size", "program": "VASP 6.6.1, with our DFT code for the band gap and the permittivities, and pydefect 0.10.1 for the correction", "known_error": "Four deep acceptors' levels were 0.4 to 1.2 eV deeper than measured."}, "notes": ["Charges from +1 to −1 were calculated, in a supercell of 50 atoms whose images lie 9.8 Å apart. There, at one mean-value k-point, away from Γ, VASP relaxed nine defect structures with PBEsol, and then, with r²SCAN, the best at each charge that the defect held. A relaxation stops, often at its first step in the second functional, once it is predicted to gain under 4 meV more in the first or 8 meV in the second, and that gain is counted. One that runs out of steps may have up to 50 meV left. The size correction (after Kumagai and Oba) uses a static permittivity of 13.4 to 17.9 by axis. Of two sites it is on the one that is lowest at a charge of −1, by 0.28 eV in PBEsol. Its other charges were started only there, and on another site its levels may differ.", "Only the nearest neighbours are listed, so longer bonds may be left out."], "caution": "Some of these results are doubtful; see the notes after them.", "values": {"host_band_gap_eV": 1.09, "stable_charges": [0, -1], "transition_levels": [{"charges": "0/-1", "above_valence_band_eV": null, "below_conduction_band_eV": null}]}, "structure": {"cell": {"a": 5.984, "b": 14.839, "c": 4.681, "beta": 109.64}, "sites": [["Ag", "4e", 0.25, 0.25, 0], ["Ag", "4h", 0, 0.1007, 0.5], ["P", "4i", 0.32, 0, 0.0256], ["P", "8j", 0.1698, 0.3814, 0.6846]], "relaxed_in": "r²SCAN", "starting_structure": "a calculated one, made by putting other elements into a structure from the Materials Project or the Crystallography Open Database and relaxing it with the learned potential PET-OMat"}, "ground_state": {"method": "r²SCAN", "program": "our DFT code", "energy_above_hull_meV_per_atom": 14, "magnetic_order": "none"}, "notes_on_the_results": {"notes": ["VASP then ran DD-RSH-CAM on two of the defect's structures and on the perfect cell, with the atoms held. Those are the states that were stable in r²SCAN or might become so, and the hybrid hasn't tested any other charge. The valence-band top is the perfect cell's highest level, moved by r²SCAN's step from its k-point to the true top, and the gap of 1.1 eV is DD-RSH-CAM's by our DFT code. DD-RSH-CAM's share of exact exchange falls from 100% at short range to 8% at long range, which is the inverse of the crystal's electronic permittivity, and is half way between at 0.4 Å.", "A carrier is widely spread in the hybrid. In so small a cell its exchange with itself and the size correction then make its level too deep, so that isn't settled. In our tests such acceptors came out 0.15 to 0.35 eV deeper than measured.", "As the Fermi level rises through the gap, the defect's charge goes from 0 to −1. (0/−1) isn't settled, and came out 0.50 eV above the valence-band top and 0.59 eV below the conduction-band bottom. No positive state was found to be stable in the gap.", "Counting from the valence-band top, the study from r²SCAN's energies, in HSE06's gap of 1.0 eV, has (0/−1) shallow, about 0.032 eV from the valence-band top by a hydrogen-like model.", "At a charge of −1, it has 3 P at 2.26 to 2.30 Å and 2 Ag at 2.70 to 2.73 Å, where P had 3 P at 2.21 to 2.25 Å. At a charge of 0, with one unpaired electron and 33% of the atoms' spin on one Si and two Ag, it has 3 P at 2.26 to 2.29 Å and 2 Ag at 2.72 to 2.75 Å, where P had 3 P at 2.21 to 2.25 Å.", "At a charge of 0 a carrier has a wide orbital, which in so small a cell gains up to 0.15 eV too much by exchange with itself, so it may be bound that much less.", "The remaining notes are on the crystal's structure and ground state.", "At its size, the gap in r²SCAN is typically 20 to 40% too narrow, by our tests, and can be under half the real one."]}, "run_times": {"this_property": ["Our DFT code, r²SCAN DFPT permittivity and Born charges with their ground state (10 atoms, 135 k-points, further k-points of its own for the field's response): 61 s on 16 vCPUs (Intel Xeon).", "Our DFT code, RPA@r²SCAN dielectric matrix at one q-point with its ground state (10 atoms, 3 k-points, 816 empty bands, 150 eV screening cutoff): 19 s on 16 vCPUs (Intel Xeon).", "Our DFT code, DD-RSH-CAM single point (10 atoms, 81 k-points): 68 s on 16 vCPUs (Intel Xeon).", "Our DFT code, DD-RSH-CAM's screened stand-in single point with band energies (10 atoms, 81 k-points, bands at 8 k-points): 2.4 min on 16 vCPUs (Intel Xeon).", "Our DFT code, r²SCAN single point (10 atoms, 48 k-points): 8 s on 4 vCPUs (Intel Xeon Platinum 8488C).", "Our DFT code, HSE06 single point with band energies (10 atoms, 81 k-points, bands at 8 k-points): 2.7 min on 16 vCPUs (Intel Xeon).", "Our DFT code, r²SCAN single point with band energies (10 atoms, 108 k-points, bands at 4 k-points): 3 s on one H100 GPU.", "Our DFT code, r²SCAN DFPT Γ-point phonons, permittivity and Born charges with their ground state (10 atoms, 135 k-points, further k-points of its own for the field's response): 67 s on 16 vCPUs (AMD EPYC).", "pydefect, finite-size charge corrections, 9 runs: 2 to 3 s each on 4 vCPUs (AMD EPYC), summing to 24 s.", "Its runs, timed or not, include those on the perfect crystal, and the semilocal search for the defect's structures."]}}